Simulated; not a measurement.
{"what": "Decomposition of Al(Me-amd)I2 in the gas", "formula": "AlC4H9N2I2", "abbreviations": {"Me-amd": "N,N'-dimethylacetamidinate, C4H9N2"}, "about": "The first step by which one uncharged molecule falls into two, in the gas, which competes with atomic layer deposition. Routes of several steps, chains of radicals, reactions between molecules and those on surfaces weren't searched, and any of them can be far faster. The molecule is a precursor, a co-reactant or a possible by-product of a cycle that deposits a conductor, and may never have been made. Formulas show which atoms are joined, and no multiple bonds.", "method": {"program": "The DFT code, in Gaussian basis sets, with all electrons and scalar relativity (X2C), but for the values that are marked as in plane waves.", "search": "The learned potential OrbMol-v2 searched each species' shapes, conformers and spins. It also ranked the breaking of every bond outside a ring, and the usual eliminations, in which an atom or group moves through a ring of up to six to another that then leaves. It sought the saddles of up to six with low products. DFT followed the loss of each ligand from a metal, and what the potential found likeliest of the rest. Retro-ene steps, those that break two bonds of a ring, and most within one alkyl group weren't searched.", "structures": "The lowest few forms of each low spin, and the saddles, were relaxed in PBE0-D3(BJ), which also gave the harmonic vibrations. That used x2c-TZVPPall on C and H, and the energies' basis on other atoms.", "energies": "Single points on those structures, each with a search for lower electronic states, in x2c-TZVPPall (quadruple zeta from K on) with added diffuse functions, and with no counterpoise correction. Open shells are unrestricted, and so is a singlet where that lowers it. Each species has the spin that is lowest in ωB97M-V, which is the main method, and a saddle has the molecule's. ωB97M(2) is a double hybrid, which can fail badly for a partly filled d shell.", "CCSD(T)": "On restricted Hartree–Fock orbitals, in x2c-TZVPPall, plus MP2's change on going to x2c-QZVPPall with added diffuse functions. Hf to Hg instead have cc-pwCVTZ-PP and cc-pwCVQZ-PP, with core potentials. The valence is correlated, with any shells just under it. It isn't extrapolated to a complete basis.", "plane_waves": "Four functionals that are used on metals' surfaces are shown for comparison, and enter no rate. They are PAW single points on the same structures and spins, with 10 Å or more between periodic images, and cutoffs centred on 510 or 570 eV. RPBE has no dispersion, and optB88-vdW is close kin to rev-vdW-DF2, so their agreement shows little.", "thermal_terms": "An ideal gas of rigid rotors with unscaled harmonic vibrations, in one conformer. The entropy of modes under about 100 cm⁻¹ is damped by Grimme's formula. All the methods share these terms, and the spin–orbit shift.", "charges_and_bond_orders": "Intrinsic charges come from the DFT code's own form of intrinsic atomic orbitals, and bond orders are Wiberg–Mayer indices in similar orbitals.", "rates": "A channel with a saddle has transition-state theory's rate, with no tunnelling. One without is a rough ceiling, as no path was calculated: the equilibrium constant, times the rate at which its products would rejoin at every collision of hard spheres 5 Å across. That ceiling and kT/h cap every channel. A barrier to rejoining, a change of spin or the need to line up can make the real rate lower by powers of ten. Each is then slowed to 100 Pa of N2 by Lindemann and Hinshelwood's formula, with strong collisions and harmonic states. They're forward rates alone, and an error of 10 kJ/mol changes one 8-fold at 300 °C. The shared entropies' error can be tenfold too, and isn't in the spread."}, "check_against_measurements": "A check on 9 measured activation energies (of β-hydride elimination from alkyls of B, Al and Ga, and of the decay of SiH4, Si2H6 and GeH4) missed its marks, as only 5 gave a saddle in PBE0. With ωB97M-V added for such saddles, 9 of the same cases give one, and ωB97M-V is off by a mean of 10 kJ/mol (6.3%), and most on Si2H6, whose saddle lies under its products. Its changes between like molecules are 83% off, and too few are clear for a verdict. On 36 measured main-group bond enthalpies (nearly all to H, halogens or alkyls, and none of them to Ga or In), ωB97M-V is off by a mean of 10 kJ/mol (3.1%), and passes the marks that were set beforehand. Those had too few cases like this molecule's fastest channel to check it. Against 5 measured rates of silanes' and aluminium alkyls' eliminations at high pressure, the rates were off by a mean factor of 18.1 in ωB97M-V, 19.8 in PBE0-D3(BJ) and 86.0 in r²SCAN-D4. As free-energy barriers, in ωB97M-V, 8 differences between them of over 0.2 eV (0.68 on average) were 29% off, and 100% had the right sign. So ωB97M-V missed our pass mark (tenfold, with differences under 50% off and 85% right in sign). No transition metal's rate was checked, nor the slowing at low pressure.", "searched": {"starts_of_the_molecule": 28, "channels_ranked_by_the_learned_potential": 12, "saddles_sought": 3, "saddles_that_it_found": 3}, "doubts": ["Some of these results are doubtful; see the notes after them."], "channels": [{"reaction": "Al(Me-amd)I2 → Al(CH3)I2 + CH3NCNCH3", "how": "C moves from C to Al, in a form in which a ligand has partly or wholly let go of the metal", "products_less_the_molecule": {"enthalpy_at_298_K_kJ_per_mol": {"ωB97M-V": 282.9, "PBE0-D3(BJ)": 285.2, "r²SCAN-D4": 273.6, "ωB97M(2)": 283.2, "CCSD(T)": 286.0}, "agreement": "They agree on its sign, and span 12 kJ/mol, or 4% of ωB97M-V's.", "the_same_in_plane_waves": {"rev-vdW-DF2": 258.9, "r²SCAN+rVV10": 280.0, "optB88-vdW": 258.6, "RPBE": 202.1}, "spin–orbit_shift_within_those_kJ_per_mol (self-consistent two-component PBE0's)": -0.5, "PBE0-D3(BJ)_entropy_at_298_K_and_1_bar_J_per_mol_K": 209}, "saddle": {"notes": "It's the lowest of 16 tries with the learned potential, refined in PBE0-D3(BJ). Only the potential's own saddle, which lies close by, was followed downhill to both sides. At the saddle these bonds of the molecule are already open: Al–N (3.56 Å). So it may join an isomer of the molecule to a complex of the products. The opening's own barrier wasn't calculated, which makes the rate a ceiling for this route, and another molecule's saddle may be of another kind. In ωB97M-V's enthalpy it lies below the separate products.", "over_the_molecule": {"enthalpy_at_298_K_kJ_per_mol": {"ωB97M-V": 257.9, "PBE0-D3(BJ)": 250.1, "r²SCAN-D4": 235.6, "ωB97M(2)": 258.9, "CCSD(T)": 257.4}, "agreement": "They agree on its sign, and span 23 kJ/mol, or 9% of ωB97M-V's.", "the_same_in_plane_waves": {"rev-vdW-DF2": 229.5, "r²SCAN+rVV10": 237.5, "optB88-vdW": 228.9, "RPBE": 220.9}, "PBE0-D3(BJ)_entropy_at_298_K_and_1_bar_J_per_mol_K": 8}, "in_PBE0-D3(BJ)": {"imaginary_wavenumber_cm⁻¹": 420, "breaking": [{"bond": "C–C", "length_Å": 2.086, "PBE0_order": 0.36}, {"bond": "Al–N", "length_Å": 1.84, "PBE0_order": 0.52}], "forming": [{"bond": "Al–C", "length_Å": 2.074, "PBE0_order": 0.45}], "atoms_Å": "Al 0.000 0.000 0.000; C -3.913 1.647 1.728; H -3.403 2.499 2.185; H -4.944 1.935 1.529; H -3.921 0.817 2.439; N -3.288 1.272 0.507; C -2.224 0.839 0.131; C -0.956 0.539 1.760; H -1.674 -0.105 2.263; H -1.048 1.572 2.086; H 0.028 0.212 2.157; N -1.531 0.471 -0.907; C -2.112 0.551 -2.234; H -1.373 0.203 -2.951; H -2.387 1.579 -2.478; H -3.002 -0.077 -2.308; I 0.488 -2.448 0.003; I 1.946 1.506 -0.414"}}, "ceiling_on_the_forward_rate_at_300_°C": {"log10_per_s_in_100_Pa_of_N2": {"ωB97M-V": -9.9, "PBE0-D3(BJ)": -9.2, "r²SCAN-D4": -7.9, "ωB97M(2)": -10.0, "CCSD(T)": -9.9}, "in_ωB97M-V": {"at_high_pressure": {"log10_per_s": -9.9, "Arrhenius_energy_kJ_per_mol": 265, "log10_of_the_prefactor_per_s": 14.2}, "log10_of_the_share_of_10_Pa_of_this_reactant_that_this_step_alone_would_split_at_equilibrium": -5.3}}}, {"reaction": "Al(Me-amd)I2 → Al(Me-amd)I + I", "how": "a ligand leaves the metal", "products_less_the_molecule": {"enthalpy_at_298_K_kJ_per_mol": {"ωB97M-V": 361.4, "PBE0-D3(BJ)": 353.7, "r²SCAN-D4": 347.7, "ωB97M(2)": 365.2, "CCSD(T)": 362.8}, "agreement": "They agree on its sign, and span 18 kJ/mol, or 5% of ωB97M-V's.", "the_same_in_plane_waves": {"rev-vdW-DF2": 338.5, "r²SCAN+rVV10": 348.8, "optB88-vdW": 338.4, "RPBE": 313.2}, "spin–orbit_shift_within_those_kJ_per_mol (self-consistent two-component PBE0's)": -32.3, "PBE0-D3(BJ)_entropy_at_298_K_and_1_bar_J_per_mol_K": 141}, "ceiling_on_the_forward_rate_at_300_°C": {"log10_per_s_in_100_Pa_of_N2": {"ωB97M-V": -15.8, "PBE0-D3(BJ)": -15.1, "r²SCAN-D4": -14.5, "ωB97M(2)": -16.1, "CCSD(T)": -15.9}, "in_ωB97M-V": {"at_high_pressure": {"log10_per_s": -15.8, "Arrhenius_energy_kJ_per_mol": 362, "log10_of_the_prefactor_per_s": 17.3}, "log10_of_the_share_of_10_Pa_of_this_reactant_that_this_step_alone_would_split_at_equilibrium": -10.7}}}, {"reaction": "Al(Me-amd)I2 → Al(CH3NC(CH3)NCH2)I2 + H", "how": "a covalent bond breaks", "products_less_the_molecule": {"enthalpy_at_298_K_kJ_per_mol": {"ωB97M-V": 372.5, "PBE0-D3(BJ)": 355.0, "r²SCAN-D4": 348.0, "ωB97M(2)": 376.7, "CCSD(T)": 375.5}, "agreement": "They agree on its sign, and span 29 kJ/mol, or 8% of ωB97M-V's.", "the_same_in_plane_waves": {"rev-vdW-DF2": 356.5, "r²SCAN+rVV10": 348.7, "optB88-vdW": 354.1, "RPBE": 336.9}, "PBE0-D3(BJ)_entropy_at_298_K_and_1_bar_J_per_mol_K": 110}, "ceiling_on_the_forward_rate_at_300_°C": {"log10_per_s_in_100_Pa_of_N2": {"ωB97M-V": -17.3, "PBE0-D3(BJ)": -15.7, "r²SCAN-D4": -15.0, "ωB97M(2)": -17.6, "CCSD(T)": -17.5}, "in_ωB97M-V": {"at_high_pressure": {"log10_per_s": -17.3, "Arrhenius_energy_kJ_per_mol": 380, "log10_of_the_prefactor_per_s": 17.3}, "log10_of_the_share_of_10_Pa_of_this_reactant_that_this_step_alone_would_split_at_equilibrium": -11.9}}}, {"reaction": "Al(Me-amd)I2 → AlI2 + Me-amd", "how": "a ligand leaves the metal", "products_less_the_molecule": {"enthalpy_at_298_K_kJ_per_mol": {"ωB97M-V": 503.1, "PBE0-D3(BJ)": 480.1, "r²SCAN-D4": 468.9, "ωB97M(2)": 506.8, "CCSD(T)": 503.7}, "agreement": "They agree on its sign, and span 38 kJ/mol, or 8% of ωB97M-V's.", "the_same_in_plane_waves": {"rev-vdW-DF2": 458.4, "r²SCAN+rVV10": 472.8, "optB88-vdW": 459.8, "RPBE": 412.1}, "spin–orbit_shift_within_those_kJ_per_mol (self-consistent two-component PBE0's)": -1.8, "PBE0-D3(BJ)_entropy_at_298_K_and_1_bar_J_per_mol_K": 194}, "ceiling_on_the_forward_rate_at_300_°C": {"log10_per_s_in_100_Pa_of_N2": {"ωB97M-V": -25.6, "PBE0-D3(BJ)": -23.5, "r²SCAN-D4": -22.5, "ωB97M(2)": -26.0, "CCSD(T)": -25.7}, "in_ωB97M-V": {"at_high_pressure": {"log10_per_s": -25.6, "Arrhenius_energy_kJ_per_mol": 507, "log10_of_the_prefactor_per_s": 20.6}, "log10_of_the_share_of_10_Pa_of_this_reactant_that_this_step_alone_would_split_at_equilibrium": -15.6}}}], "these_channels_together": {"conditions": "10 Pa of the vapour in 100 Pa of N2. In ωB97M-V at 300 °C the fastest is Al(Me-amd)I2 → Al(CH3)I2 + CH3NCNCH3, which has only a ceiling. It's for single molecules, with no oligomer counted.", "fastest_of_them_at_300_°C": "the same in every method", "log10_of_the_ceiling_on_the_forward_rate_per_s": {"100 °C": {"ωB97M-V": -22.8, "PBE0-D3(BJ)": -21.7, "r²SCAN-D4": -19.7, "ωB97M(2)": -22.9, "CCSD(T)": -22.7}, "200 °C": {"ωB97M-V": -15.0, "PBE0-D3(BJ)": -14.2, "r²SCAN-D4": -12.5, "ωB97M(2)": -15.1, "CCSD(T)": -15.0}, "300 °C": {"ωB97M-V": -9.9, "PBE0-D3(BJ)": -9.2, "r²SCAN-D4": -7.9, "ωB97M(2)": -10.0, "CCSD(T)": -9.9}, "400 °C": {"ωB97M-V": -6.3, "PBE0-D3(BJ)": -5.7, "r²SCAN-D4": -4.6, "ωB97M(2)": -6.4, "CCSD(T)": -6.3}}, "spread_across_methods_in_powers_of_ten": {"100 °C": 3.3, "200 °C": 2.6, "300 °C": 2.1, "400 °C": 1.8}, "°C_at_which_the_ceiling_on_the_forward_rate_reaches_0.01_per_s": {"ωB97M-V": 580, "PBE0-D3(BJ)": 555, "r²SCAN-D4": 510, "ωB97M(2)": 580, "CCSD(T)": 575}, "°C_at_which_Al(Me-amd)I2 → Al(CH3)I2 + CH3NCNCH3_alone_would_split_1%_of_10_Pa_of_its_reactant_at_equilibrium": {"ωB97M-V": 490, "PBE0-D3(BJ)": 495, "r²SCAN-D4": 465, "ωB97M(2)": 490, "CCSD(T)": 495}}, "species": [{"species": "Al(Me-amd)I2", "spin_in_ωB97M-V": "singlet", "in_PBE0-D3(BJ)": {"ligands": [{"ligand": "Me-amd", "count": 1, "distances_Å": {"Al–N": [1.894, 1.897]}, "summed_bond_order": 1.0, "intrinsic_charge_e": -0.26}, {"ligand": "I", "count": 2, "distances_Å": {"Al–I": [2.493]}, "summed_bond_order": 1.01, "intrinsic_charge_e": -0.26}], "centre's_charge_e": {"intrinsic": 0.77, "Bader": 2.34}, "dipole_moment_D": 6.63, "highest_filled_level_eV": -6.81, "orbital_gap_eV": 6.16, "zero_point_energy_kJ_per_mol": 352.5, "entropy_at_298_K_J_per_mol_K": 494, "atoms_Å": "Al 0.000 0.000 0.000; C -1.981 0.248 2.479; H -1.415 1.114 2.814; H -3.018 0.566 2.341; H -1.948 -0.497 3.280; N -1.396 -0.239 1.262; C -1.840 -1.271 0.558; C -3.021 -2.107 0.897; H -3.762 -2.038 0.098; H -3.479 -1.798 1.833; H -2.723 -3.154 0.972; N -1.081 -1.468 -0.514; C -1.296 -2.511 -1.474; H -0.559 -2.416 -2.269; H -2.288 -2.453 -1.934; H -1.181 -3.507 -1.034; I 2.286 -0.577 0.810; I -0.186 2.029 -1.436"}}, {"species": "Al(Me-amd)I", "spin_in_ωB97M-V": "doublet", "in_PBE0-D3(BJ)": {"ligands": [{"ligand": "Me-amd", "count": 1, "distances_Å": {"Al–N": [1.921, 1.924]}, "summed_bond_order": 1.05, "intrinsic_charge_e": -0.28}, {"ligand": "I", "count": 1, "distances_Å": {"Al–I": [2.536]}, "summed_bond_order": 1.03, "intrinsic_charge_e": -0.28}], "centre's_charge_e": {"intrinsic": 0.56, "Bader": 1.62}, "atoms_Å": "Al 0.000 0.000 0.000; C 2.919 0.307 1.296; H 3.183 -0.199 2.230; H 3.420 1.281 1.283; H 3.329 -0.284 0.478; N 1.500 0.417 1.125; C 0.695 1.046 1.970; C 1.165 1.734 3.203; H 0.367 2.299 3.678; H 1.991 2.405 2.967; H 1.541 0.994 3.914; N -0.564 0.970 1.562; C -1.690 1.524 2.257; H -1.815 1.089 3.254; H -1.628 2.612 2.361; H -2.593 1.301 1.691; I -0.642 -2.452 0.100"}}, {"species": "I", "spin_in_ωB97M-V": "doublet"}, {"species": "AlI2", "spin_in_ωB97M-V": "doublet", "in_PBE0-D3(BJ)": {"ligands": [{"ligand": "I", "count": 2, "distances_Å": {"Al–I": [2.493]}, "summed_bond_order": 1.17, "intrinsic_charge_e": -0.17}], "centre's_charge_e": {"intrinsic": 0.34, "Bader": 1.42}, "atoms_Å": "Al 0.000 0.000 0.000; I 2.244 -0.707 0.825; I -0.213 2.063 -1.384"}}, {"species": "Me-amd", "spin_in_ωB97M-V": "doublet", "in_PBE0-D3(BJ)": {"bond_lengths_Å": {"C–H": [1.09, 1.1], "C–N": [1.32, 1.33, 1.43], "C–C": [1.5]}, "atoms_Å": "C 0.000 0.000 0.000; H -0.305 0.853 -0.605; H 0.643 0.364 0.812; H -0.892 -0.425 0.479; N 0.674 -0.959 -0.820; C 1.104 -2.068 -0.248; C 0.920 -2.362 1.213; H -0.140 -2.379 1.479; H 1.360 -3.327 1.449; H 1.391 -1.594 1.831; N 1.739 -3.004 -0.951; C 1.951 -2.793 -2.351; H 1.500 -3.632 -2.890; H 1.565 -1.849 -2.737; H 3.027 -2.865 -2.543"}}, {"species": "Al(CH3NC(CH3)NCH2)I2", "spin_in_ωB97M-V": "doublet", "in_PBE0-D3(BJ)": {"ligands": [{"ligand": "CH3NC(CH3)NCH2", "count": 1, "distances_Å": {"Al–N": [1.887, 1.927]}, "summed_bond_order": 0.97, "intrinsic_charge_e": -0.28}, {"ligand": "I", "count": 2, "distances_Å": {"Al–I": [2.486]}, "summed_bond_order": 1.02, "intrinsic_charge_e": -0.24}], "centre's_charge_e": {"intrinsic": 0.77, "Bader": 2.34}, "atoms_Å": "Al 0.000 0.000 0.000; C 1.369 1.453 2.383; H 1.816 2.394 2.673; H 1.310 0.633 3.080; N 0.872 1.274 1.153; C 0.850 2.168 0.151; C 1.395 3.539 0.267; H 1.273 4.098 -0.658; H 0.891 4.076 1.075; H 2.458 3.500 0.519; N 0.273 1.623 -0.923; C 0.083 2.297 -2.174; H -0.405 1.616 -2.868; H -0.554 3.181 -2.072; H 1.032 2.605 -2.623; I -2.356 -0.511 0.607; I 1.427 -1.904 -0.720"}}, {"species": "H", "spin_in_ωB97M-V": "doublet"}, {"species": "Al(CH3)I2", "spin_in_ωB97M-V": "singlet", "in_PBE0-D3(BJ)": {"ligands": [{"ligand": "CH3", "count": 1, "distances_Å": {"Al–C": [1.934]}, "summed_bond_order": 0.84, "intrinsic_charge_e": -0.33}, {"ligand": "I", "count": 2, "distances_Å": {"Al–I": [2.47]}, "summed_bond_order": 1.1, "intrinsic_charge_e": -0.19}], "centre's_charge_e": {"intrinsic": 0.72, "Bader": 2.2}, "atoms_Å": "Al 0.000 0.000 0.000; C -0.327 1.906 0.013; H -0.190 2.299 1.025; H -1.357 2.118 -0.280; H 0.351 2.436 -0.657; I 1.997 -0.976 -1.076; I -1.571 -1.561 1.092"}}, {"species": "CH3NCNCH3", "spin_in_ωB97M-V": "singlet", "in_PBE0-D3(BJ)": {"bond_lengths_Å": {"C–H": [1.09], "C–N": [1.21, 1.44]}, "atoms_Å": "C 0.000 0.000 0.000; H 0.836 -0.101 0.694; H -0.119 1.063 -0.217; H -0.908 -0.365 0.488; N 0.309 -0.707 -1.219; C -0.330 -1.608 -1.723; N -0.828 -2.584 -2.246; C -1.833 -2.596 -3.281; H -2.715 -3.130 -2.923; H -1.450 -3.139 -4.146; H -2.132 -1.594 -3.599"}}], "relaxed_again_in_plane_waves": {"method": "From the same search, relaxed in rev-vdW-DF2 with the spin held, and with vibrations by finite differences. Its entropy is harmonic, at 1 bar, with softer modes raised to 50 cm⁻¹.", "species": [{"species": "Al(Me-amd)I2", "in_rev-vdW-DF2": {"spin": "singlet", "entropy_at_298_K_J_per_mol_K": 521, "wavenumbers_cm⁻¹_(imaginary_as_negative)": "28 32 48 59 62 79 91 129 164 194 213 251 276 341 394 496 567 584 596 803 942 1012 1071 1087 1106 1129 1144 1269 1350 1390 1407 1423 1425 1446 1447 1451 1451 1497 1522 2907 2914 2950 2958 2961 3011 3030 3032 3064"}}]}, "notes_on_the_results": {"doubts": ["The DFT code warned of Me-amd in CCSD(T) (reference not lowest), so that method's value is less sure."]}, "run_times": ["search over shapes, conformers and spins, with the learned potential OrbMol-v2, 7 runs (3 to 18 atoms): 12 to 97 s each on 4 vCPUs (AMD EPYC, Intel Xeon).", "rev-vdW-DF2 relaxations and vibrations in plane waves, in the DFT code (18 atoms): 1,278 s on 8 vCPUs (AMD EPYC).", "single points in four functionals in plane waves, in the DFT code, 10 runs (1 to 18 atoms): 71 to 369 s each on 8 vCPUs (AMD EPYC).", "PBE0-D3(BJ) relaxations and vibrations, in the DFT code, 3 runs (17 to 18 atoms): 246 to 1,275 s each on 8 vCPUs (AMD EPYC).", "single points in four functionals, with PBE0's charges and bond orders, in the DFT code, 4 runs (17 to 18 atoms): 91 to 154 s each on 8 vCPUs (AMD EPYC).", "survey of the ways to fall apart, with the learned potential OrbMol-v2 (18 atoms): 86 s on 4 vCPUs (AMD EPYC).", "PBE0 single points without and with spin–orbit coupling, in the DFT code, 4 runs (17 to 18 atoms): 20 to 122 s each on 8 vCPUs (AMD EPYC).", "CCSD(T) in a triple-zeta basis, and MP2 in a quadruple-zeta one, in the DFT code, 3 runs (17 to 18 atoms): 22 to 62 s each on one H200.", "CCSD(T) in a triple-zeta basis, and MP2 in a quadruple-zeta one, in the DFT code, in which at least one calculation stopped for want of memory (17 atoms): 160 s on 16 vCPUs (AMD EPYC).", "CCSD(T) in a triple-zeta basis, and MP2 in a quadruple-zeta one, in the DFT code (17 atoms): 930 s on 32 vCPUs (AMD EPYC).", "PBE0-D3(BJ) relaxations and vibrations, in the DFT code, 6 runs (1 to 15 atoms): 3 to 300 s each on 4 vCPUs (AMD EPYC).", "single points in four functionals, with PBE0's charges and bond orders, in the DFT code, 6 runs (1 to 15 atoms): 4 to 103 s each on 4 vCPUs (AMD EPYC).", "PBE0 single points without and with spin–orbit coupling, in the DFT code, 6 runs (1 to 15 atoms): 4 to 129 s each on 4 vCPUs (AMD EPYC).", "CCSD(T) in a triple-zeta basis, and MP2 in a quadruple-zeta one, in the DFT code, 2 runs (1 atoms): 2 to 5 s each on 4 vCPUs (AMD EPYC).", "CCSD(T) in a triple-zeta basis, and MP2 in a quadruple-zeta one, in the DFT code, 2 runs (3 to 11 atoms): 32 s each on 8 vCPUs (AMD EPYC).", "CCSD(T) in a triple-zeta basis, and MP2 in a quadruple-zeta one, in the DFT code, 3 runs (7 to 15 atoms): 36 to 673 s each on 16 vCPUs (AMD EPYC, Intel Xeon).", "search for a saddle point, with the learned potential OrbMol-v2, 3 runs (18 atoms): 188 to 327 s each on 4 vCPUs (AMD EPYC, Intel Xeon).", "PBE0-D3(BJ) saddle search and vibrations, in the DFT code (18 atoms): 321 s on 8 vCPUs (AMD EPYC).", "single points in four functionals in plane waves, in the DFT code, in which at least one calculation stopped for want of memory (18 atoms): 98 s on 8 vCPUs (AMD EPYC).", "single points in four functionals in plane waves, in the DFT code (18 atoms): 143 s on 16 vCPUs (AMD EPYC)."]}